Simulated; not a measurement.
{"formula": "Mo2C", "space_group": "P-31m", "property": "lattice thermal conductivity", "of": {"temperature_K": 300}, "method": {"name": "the phonons' Boltzmann equation with three-phonon, four-phonon and isotope scattering but none by electrons, and wave-like tunnelling between branches, on forces from r²SCAN", "program": "The DFT code, phono3py 4.13 and FourPhonon 1.3, with our own scripts for the force constants", "known_error": "In our test on six metals, against the lattice's part in published calculations that have the electrons' scattering, three came within 15% and three were about 2 to 4 times too high, and four carbides and nitrides that we checked for their high values were 4 to 9 times too high."}, "notes": ["The conductivity is a mean over directions, for the perfect lattice as it is at 0 K, whether or not that survives to this temperature.", "The force constants were fitted to the forces in 100 randomly displaced supercells, without the long-range forces of Born charges, which need a gap.", "In r²SCAN the crystal has no gap, or one of under 0.1 eV. Heat that electrons carry, which is most of a good metal's, is left out, and so is their scattering of phonons. In our test, InAs, InSb and black phosphorus, whose calculated gaps are under 0.1 eV, came within 13% of their measured conductivities. Cu, TiC and θ-TaN came within 15% of the lattice's part in published calculations that have that scattering, but W was 4 times as high. Al was about 2 to 3.5 times as high as published even without it. TiN, HfN, TaC and NbC, which were checked for their high values, were 4 to 9 times as high as published lattice parts.", "The strongest bonds set the cubic forces' share, which says little of a loosely held atom.", "The carriers' medians are weighted by the heat that each mode carries, and that of the free path needn't be the product of the other two. These medians follow whichever modes still carry the heat, so more scattering can raise them.", "Branches are counted from the lowest at each wavevector.", "The phonons' mesh has 1,331 wavevectors, and a listed mode's share of the heat is that of all its equivalent wavevectors together. The modes nearest Γ also stand for the longer waves that the mesh misses, so their shares, and those of the lowest frequencies, depend on the mesh.", "Tunnelling between branches is in the conductivity, and is left out of the shares of the heat and of the medians.", "The grains' walls are taken to scatter every phonon. The values by axis within one grain have the bulk crystal's tunnelling.", "The heat capacity and the diffusivity too are the vibrations' alone.", "The supercells' electrons are smeared by 0.2 eV, which weakens any anomaly that comes from the Fermi surface.", "Wavevectors q are in the reciprocal axes of the conventional cell."], "caution": "Some of these results are doubtful; see the notes after them.", "values": {"conductivity_W_per_m_K": 17, "conductivity_by_axis_W_per_m_K": {"a": 18, "b": 18, "c": 15}, "isotopically_pure_conductivity_W_per_m_K": 24, "conductivity_in_100_nm_grains_W_per_m_K": 9.9, "conductivity_by_axis_within_one_100_nm_grain_W_per_m_K": {"a": 10, "b": 10, "c": 9.0}, "frequency_below_which_heat_is_carried_in_100_nm_grains_cm-1": {"50%": 113, "90%": 230}, "percent_of_heat_by_the_lowest_three_branches_in_100_nm_grains": 58, "lattice_thermal_diffusivity_mm2_per_s": 6.4, "isochoric_heat_capacity_MJ_per_m3_K": 2.63, "heat_carriers": {"median_free_path_nm": 58, "median_speed_km_per_s": 3.2, "median_lifetime_ps": 20, "percent_of_heat_capacity_that_carries_half_the_heat": 1.8}, "frequency_below_which_heat_is_carried_cm-1": {"50%": 97, "90%": 199}, "percent_of_heat_by_frequency_cm-1": {"0 to 50": 15, "50 to 75": 14, "75 to 100": 25, "100 to 125": 19, "125 to 150": 7, "150 to 175": 6, "175 to 200": 5, "200 to 225": 3, "225 to 250": 3, "over 250": 4}, "percent_of_heat_by_branch": {"1": 25, "2": 21, "3": 26, "4": 2, "5": 4, "6": 2, "7 to 27": 20}, "modes_that_carry_the_most_heat": [{"branch": 3, "at": "q = (1/11, 0, 1/11)", "equivalent_wavevectors": 12, "frequency_cm-1": 69, "speed_km_per_s": 6.9, "lifetime_ps": 31, "percent_of_heat": 4.5}, {"branch": 3, "at": "q = (1/11, 0, 0)", "equivalent_wavevectors": 6, "frequency_cm-1": 50, "speed_km_per_s": 7.2, "lifetime_ps": 37, "percent_of_heat": 3.4}, {"branch": 3, "at": "q = (1/11, 0, 2/11)", "equivalent_wavevectors": 12, "frequency_cm-1": 98, "speed_km_per_s": 5.5, "lifetime_ps": 41, "percent_of_heat": 3.0}, {"branch": 3, "at": "q = (2/11, 0, 1/11)", "equivalent_wavevectors": 12, "frequency_cm-1": 105, "speed_km_per_s": 5.7, "lifetime_ps": 32, "percent_of_heat": 2.5}, {"branch": 1, "at": "q = (1/11, 0, 1/11)", "equivalent_wavevectors": 12, "frequency_cm-1": 32, "speed_km_per_s": 3.5, "lifetime_ps": 58, "percent_of_heat": 2.2}, {"branch": 3, "at": "q = (1/11, 1/11, 0)", "equivalent_wavevectors": 6, "frequency_cm-1": 84, "speed_km_per_s": 6.8, "lifetime_ps": 35, "percent_of_heat": 2.2}, {"branch": 2, "at": "q = (1/11, 0, 0)", "equivalent_wavevectors": 6, "frequency_cm-1": 30, "speed_km_per_s": 4.4, "lifetime_ps": 59, "percent_of_heat": 2.0}, {"branch": 3, "at": "q = (2/11, −1/11, 1/11)", "equivalent_wavevectors": 6, "frequency_cm-1": 96, "speed_km_per_s": 6.2, "lifetime_ps": 33, "percent_of_heat": 1.6}], "heat_capacity_weighted_anharmonic_linewidth_percent_of_frequency": 0.19, "cubic_forces_at_classical_thermal_displacements_percent_of_harmonic": 14, "four_phonon_percent_of_heat_carrying_phonons_scattering": 4, "tunnelling_percent_of_conductivity": 1}, "measured": ["Measured on Mo2C (hexagonal, P63/mmc): thermal conductivity 22 W/(m K).", "Measured on Mo2C (hexagonal, P63/mmc): thermal conductivity 31.8 W/(m K).", "Measured on Mo2C (phase not stated): thermal conductivity 31.8 W/(m K) (298 K)."], "structure": {"cell": {"a": 5.214, "c": 4.756}, "sites": [["Mo", "6k", 0.3333, 0, 0.2485], ["C", "1a", 0, 0, 0], ["C", "2d", "1/3", "2/3", 0.5]], "relaxed_in": "r²SCAN", "starting_structure": "a calculated one from the Open Quantum Materials Database"}, "ground_state": {"method": "r²SCAN", "program": "dft", "energy_above_hull_meV_per_atom": 19, "magnetic_order": "none"}, "notes_on_the_results": {"notes": ["Its phonons live so long that scattering by electrons, which is left out, may well dominate. So the conductivity may be several times too high, and fall too fast with temperature.", "The conductivity would be 5% higher without four-phonon scattering, and unchanged in the relaxation-time approximation.", "Our own correction for the longest sound waves, which phono3py's mesh samples poorly, gives 9% of the conductivity.", "By the fitted force constants, the lowest optical mode at Γ is 128 cm⁻¹, with 100% of its kinetic energy on Mo; and the lowest mode of the waves that double the cell, at A, is 98 cm⁻¹, moving the atoms mostly perpendicular to c, with 98% of its kinetic energy on Mo.", "A separate calculation of its harmonic spectrum, by frozen waves, found no imaginary mode at its own wavevectors.", "The remaining notes are on the crystal's structure and ground state.", "The crystal lies 19 meV per atom above another structure of this formula, one from the Materials Project in space group Pbcn."]}, "run_times": {"this_property": ["Drawing of randomly displaced supercells: 1 s on 4 vCPUs (AMD EPYC).", "r²SCAN single point, 104 runs: from 12 s (27 atoms, 60 k-points) to 56 s (45 atoms, 48 k-points) on 16 vCPUs (AMD EPYC), summing to 46 min.", "phono3py and FourPhonon, phonon Boltzmann transport with three-phonon scattering and randomly sampled four-phonon processes, after a fit of force constants to given forces (9 atoms, 1,331 three-phonon q-points): 4.1 min on 16 vCPUs (AMD EPYC).", "Together these used 13 vCPU-hours."]}}